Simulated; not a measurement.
{"formula": "Ca2VF8", "space_group": "C2/m", "property": "orbital make-up of the electronic states", "method": {"name": "r²SCAN+U (U = 1 eV on V), with Löwdin's projections of the states", "program": "our DFT code", "known_error": "In our tests on eleven compounds of Cr to Ni, VASP's U, which acts on other orbitals than our DFT code's, gave the d states 1 to 9 points more of the valence edge, in one made the lowest empty state another band's, and moved the d states' centre up by up to 0.4 eV and the anion's p down by up to 0.6 in the five where those were compared, while another choice of orbitals often changes a share by 10 to 60% of itself."}, "notes": ["Our DFT code projects the states on free atoms' orbitals, made orthogonal by Löwdin's method, and our own script averages over energy, so counts and shares are approximate.", "A shell's centre is the mean energy of the middle 80% of its filled states, over all its element's atoms, and its marks are the means around their 10% and 90% points. Its count includes its share of the bonds, so a formally empty shell has one too.", "What a shell has below the lowest energy that is counted, as in the 2s bands of N, O and F, is left out, so its count can be short.", "Energies are from the valence-band top, and states are counted down to −12 eV. A shell may have gaps between its marks, so its centre is a mean and needn't be a level. Weight in a distant band can pull a mark far out, and the centre too.", "The U lowers the filled states of the shell that it acts on and raises the empty ones, so these figures depend on its size.", "The shares of the highest filled and the lowest empty state are means over any states that are degenerate with them. Those within 0.3 eV can differ, since a flatter band nearby can outweigh that state.", "The rest of the states lies in shells that aren't named, such as most elements' outer s, or in no orbital, as between the atoms. Most metals' empty p shells aren't projected on, so their neighbours' counts and shares take in part of that weight.", "The empty d shell of Ca is projected on for the shares, and not for the counts.", "The d shell of Ca is wide enough to take in part of the neighbours' states, so its weight in the filled states can be too high.", "The remaining notes are on the crystal's structure and ground state.", "In our tests on five chlorides and bromides, the gap in r²SCAN with a U was up to 1.5 eV too narrow. We have tested no fluoride, whose gap may be several eV too narrow.", "r²SCAN+U can choose the wrong magnetic order, or give one to a crystal that really has none.", "A U can give moments to a compound with one d electron that really has none, as it does the metal SrVO₃, and VO₂, whose ions really pair."], "caution": "The crystal's structure or ground state is in some doubt; see the notes after the results.", "structure": {"cell": {"a": 9.479, "b": 7.186, "c": 4.497, "beta": 109.93}, "sites": [["Ca", "4i", 0.3414, 0, 0.6389], ["V", "2a", 0, 0, 0], ["F", "4i", 0.1178, 0, 0.7677], ["F", "4i", 0.4075, 0, 0.1899], ["F", "8j", 0.1288, 0.1796, 0.2631]], "relaxed_in": "r²SCAN+U (U = 1 eV on V)", "starting_structure": "a guess, made by putting other elements into another crystal's structure, and relaxing or resizing it with learned potentials"}, "values": {"filled_shells": {"V 3d": {"electrons_per_atom": 2.7, "centre_eV": -3.91, "lower_mark_eV": -6.0, "upper_mark_eV": 0.0}, "F 2p": {"electrons_per_atom": 5.7, "centre_eV": -3.39, "lower_mark_eV": -5.3, "upper_mark_eV": -1.7}}, "shares_within_0.3_eV_of_the_valence_band_top_percent": {"V 3d": 72, "F 2p": 25, "Ca 3d": 1, "the rest": 2}, "shares_within_0.3_eV_of_the_conduction_band_bottom_percent": {"V 3d": 79, "F 2p": 19, "Ca 3d": 1, "the rest": 2}, "shares_of_the_highest_filled_state_percent": {"V 3d": 71, "F 2p": 27, "Ca 3d": 1, "the rest": 2}, "shares_of_the_lowest_empty_state_percent": {"V 3d": 80, "F 2p": 16, "Ca 3d": 2, "the rest": 2}, "other_spins_edge_below_the_valence_band_top_eV": 1.51, "other_spins_edge_above_the_conduction_band_bottom_eV": 0.74, "top_and_bottom_have_opposite_spins": false}, "ground_state": {"method": "r²SCAN+U", "program": "our DFT code", "energy_above_hull_meV_per_atom": 0, "magnetic_order": "ferromagnetic", "kind_of_order_is_decided_in_this_method": false}, "notes_on_the_results": {"notes": ["The remaining notes are on the crystal's structure and ground state.", "The magnetic order is undecided, since the lowest states are too close to rank with confidence.", "The electrons with a U may settle in several states, and this is the lowest that a search found in this cell."]}, "run_times": {"this_property": ["Our DFT code, r²SCAN+U single point with density of states, 2 runs (11 atoms, 150 k-points, 1,300-point k-mesh for the density of states, spin-polarised): 38 to 39 s each on 16 vCPUs (AMD EPYC).", "Of these, the runs added for the analysis of the shells (methods run: r²SCAN+U) used 10 vCPU-minutes.", "Of these, the runs added for the analysis of the band edges (methods run: r²SCAN+U) used 10 vCPU-minutes.", "A calculation may also rest on runs that weren't added for it."]}}